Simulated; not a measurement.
{"formula": "Li2Ni3O6", "space_group": "P-1", "property": "effective masses", "method": {"name": "r²SCAN+U without spin–orbit coupling or phonons, as the bare bands' conductivity masses, averaged over each edge's carriers at 300 K", "program": "The DFT code and BoltzTraP2 26.3.1", "known_error": "We have no test on magnets, whose masses depend strongly on the functional and the U."}, "notes": ["A carrier's mass is the harmonic mean over directions.", "The distance to the next band is the least at one k-point, among the states within 0.1 eV of the edge.", "The moments are held in their order, which a real crystal may have lost at 300 K. Another order, even of nearly the same energy, can halve or double a heavy mass.", "These masses can depend strongly on the U, and with the same U two codes differed by a quarter in one of our tests. Real carriers in such a crystal may hop as small polarons, which are left out.", "The remaining notes are on the crystal's structure and ground state.", "In our tests on oxides, the gap in r²SCAN with a U missed measured ones by 0.5 eV on average, and was about as often too wide as too narrow.", "r²SCAN+U can choose the wrong magnetic order, or give one to a crystal that really has none."], "caution": "Some of these results are doubtful; see the notes after them.", "structure": {"cell": {"a": 2.842, "b": 5.752, "c": 6.516, "alpha": 73.82, "beta": 78.35, "gamma": 87.56}, "sites": [["Li", "2i", 0.3376, 0.1972, 0.3032], ["Ni", "1a", 0, 0, 0], ["Ni", "2i", 0.3412, 0.6686, 0.3314], ["O", "2i", 0.1115, 0.082, 0.6963], ["O", "2i", 0.2064, 0.5776, 0.638], ["O", "2i", 0.4925, 0.2185, 0.9793]], "relaxed_in": "r²SCAN+U (U = 2.4 eV on Ni)", "starting_structure": "a calculated one from the Materials Project"}, "values": {"electron_mass_mₑ": 1.5, "electron_masses_by_direction_mₑ": {"at 31° from [1−11]": 1.1, "at 19° from [11−1]": 1.7, "at 12° from [011]": 2.4}, "electron_density_of_states_mass_mₑ": 2.4, "effective_density_of_conduction_states_at_300_K_per_cm3": 9.1e+19, "distance_to_the_next_conduction_band_of_its_spin_eV": 0.1, "hole_mass_mₑ": 2.4, "hole_masses_by_direction_mₑ": {"at 18° from a": 1.4, "at 22° from the normal to the ac plane": 3.1, "at 15° from [10−1]": 5.6}, "hole_density_of_states_mass_mₑ": 3.7, "effective_density_of_valence_states_at_300_K_per_cm3": 1.8e+20, "distance_to_the_next_valence_band_of_its_spin_eV": 0.17}, "ground_state": {"method": "r²SCAN+U", "program": "dft", "energy_above_hull_meV_per_atom": 34, "magnetic_order": "antiferromagnetic"}, "notes_on_the_results": {"notes": ["The gap of these bands, 0.56 eV, is well under HSE06's, 1.88, but HSE06 can overstate the gaps of such compounds, so either may be the nearer.", "The real crystal may be a metal, without these band edges.", "The magnetic cell is twice as large as the crystal's primitive cell. That folds the bands, so the next band can be the same one, brought from another wavevector."]}, "run_times": {"this_property": ["r²SCAN+U single point with band energies, 6 runs (22 atoms, 245 k-points, spin-polarised): from 24 s (bands at 270 k-points) to 69 s (bands at 320 k-points) on 16 vCPUs, summing to 4.3 min.", "BoltzTraP2, band interpolation and Boltzmann transport (22 atoms, 10 bands, 652 irreducible k-points): 16 s on 4 vCPUs (AMD EPYC).", "Together these used 71 vCPU-minutes."]}}